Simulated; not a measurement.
{"formula": "Cu2HgGeS4", "space_group": "I-42m", "property": "point defect", "of": {"defect": "Cu vacancy"}, "method": {"name": "r²SCAN supercell at one k-point, searched from several starting structures in PBEsol, corrected for its size, and set against HSE06's band edges", "program": "VASP 6.6.1, with our DFT code for the band edges and the permittivity, and pydefect 0.10.1 for the correction", "known_error": "This sort of defect wasn't checked systematically, but donors' levels deeper than 0.1 eV were 0.4 eV from measured ones on average, and anion vacancies' 0.6 eV; formation energies were 0.5 eV off for Schottky and Frenkel pairs, nearly all in halides, and a like calculation of neutral oxygen vacancies was 0.8 eV off."}, "notes": ["The remaining notes are on the crystal's structure and ground state.", "The ground state's two gaps alone don't show whether spin–orbit coupling has inverted the bands.", "r²SCAN puts Cu's and Ag's filled d levels too high, so such a compound's gap is typically 0.6 to 1.1 eV too narrow, and can close."], "caution": "Some of these results are doubtful; see the notes after them.", "structure": {"cell": {"a": 5.507, "c": 10.492}, "sites": [["Cu", "4d", 0, 0.5, 0.25], ["Hg", "2a", 0, 0, 0], ["Ge", "2b", 0, 0, 0.5], ["S", "8i", 0.2251, 0.2251, 0.365]], "relaxed_in": "r²SCAN", "starting_structure": "a measured one from the Crystallography Open Database"}, "values": {"host_band_gap_eV": 1.08, "stable_charges": [0, -1], "transition_levels": [{"charges": "0/-1", "above_valence_band_eV": 0.04, "below_conduction_band_eV": 1.05, "kind": "shallow acceptor"}], "formation_energy_with_fermi_level_at_valence_band_top_eV": {"0": 0.78, "-1": 0.82}, "formation_energy_with_fermi_level_in_mid_gap_eV": 0.27, "growth_for_these_energies": {"favours_the_defect": "most", "chemical_potentials_from_elements_at_0_K_eV": {"Cu": -0.44}, "in_equilibrium_with": ["solid GeS₂ from the Materials Project", "solid HgS from the Materials Project", "solid Cu₅Ge₂S₇ (structure by analogy)"]}, "opposite_growth": {"chemical_potentials_from_elements_at_0_K_eV": {"Cu": -0.42}, "in_equilibrium_with": ["elemental Hg", "solid HgS from the Materials Project", "solid Cu₅Ge₂S₇ (structure by analogy)"], "adds_to_formation_energy_eV": 0.02}}, "ground_state": {"method": "r²SCAN", "program": "our DFT code", "energy_above_hull_meV_per_atom": 0, "magnetic_order": "none"}, "notes_on_the_results": {"notes": ["Charges from +1 to −1 were calculated, in a supercell of 48 atoms whose images lie 10.2 Å apart. There, at one mean-value k-point, away from Γ, VASP relaxed six defect structures with PBEsol, and then, with r²SCAN, the best at each charge that the defect held. A relaxation stops, often at its first step in the second functional, once it is predicted to gain under 4 meV more in the first or 8 meV in the second, and that gain is counted. One that runs out of steps may have up to 50 meV left. The size correction (after Kumagai and Oba) uses a static permittivity of 12.3 to 15.0 by axis, from our DFT code's perturbation theory with r²SCAN. That functional gives this crystal a direct gap of only 0.31 eV, so the permittivity is a rough one, from a coarse k-mesh that avoids the points of high symmetry.", "Aligned by the mean electrostatic potential, HSE06's valence-band top lies 0.62 eV below r²SCAN's, and its conduction-band bottom 0.14 eV above r²SCAN's, whose gap is 0.33 eV with the supercell's settings. These values leave out spin–orbit coupling, which narrows the ground state's gap by 0.03 eV. Unless it is said below, a deep level stays put while those edges move, so its depth changes by that edge's shift.", "The level (0/−1) is shallow: no deeper state of its hole was found by a search that began in PBEsol, and a hydrogen-like model with a calculated band mass of 0.52 free-electron masses binds it by roughly 0.036 eV.", "At a charge of −1, its 4 nearest S (at first 2.30 Å away) move about 0.05 Å inwards.", "With the Fermi level less than 0.27 eV below the conduction-band bottom its energy is below zero, so it would form until it had pushed the Fermi level back."]}, "run_times": {"this_property": ["Our DFT code, HSE06 single point with band energies (8 atoms, 5×5×5 k-mesh, bands at 2 k-points): 45 s on 16 vCPUs (AMD EPYC).", "Our DFT code, r²SCAN single point with band energies (8 atoms, 147 k-points, bands at 4 k-points): 6 s on 4 vCPUs (AMD EPYC).", "Our DFT code, r²SCAN DFPT permittivity and Born charges with their ground state (8 atoms, 75 k-points): 5.3 min on 4 vCPUs (AMD EPYC).", "Our DFT code, r²SCAN DFPT Γ-point phonons with their ground state (8 atoms, 75 k-points): 6.4 min on 16 vCPUs (AMD EPYC).", "pydefect, finite-size charge corrections, 5 runs: 2 s each on 4 vCPUs (Intel Xeon), summing to 10 s.", "Its runs, timed or not, include those on the perfect crystal, and any on an element, but not those behind its hull of competing phases."]}}